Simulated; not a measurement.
{"title": "A matched pair for the selective deposition of Ru: Ru(EtCp)₂, with Si(nPr)Cl₃ as the inhibitor, on Ru(0001) and on SiOCH", "precursor": "Ru(EtCp)₂ [bis(ethylcyclopentadienyl)ruthenium]", "inhibitor": "Si(nPr)Cl₃ [trichloro(propyl)silane]", "series": ["Selective deposition: Ru(EtCp)₂ [bis(ethylcyclopentadienyl)ruthenium], after each inhibitor, on two surfaces. The first is bare Ru(0001), and the second is methylated amorphous SiO₂ (a model of SiOCH), with 2.8 Si–CH₃ and 1.4 OH per nm²"], "method": "Plane-wave PAW DFT, on periodic slabs. Learned potentials quenched any glass and proposed the poses and paths, and r²SCAN+rVV10 refined the lowest, so it gives the structures, bond lengths and charges. The other functionals' energies are single points on those structures, with hybrids only where the slab has a gap. A lower pose or path may exist, and only a few sorts of first reaction were searched. On a layer those were up to three sorts at what is left of the surface, and one attack on the inhibitor.", "known_errors": "Such calculations failed our test of whether they predict a measured selectivity. A kinetic rule, which we fixed beforehand, turned their energies into a call of growth on one surface, on the other, or with no selectivity. It was right for 22 of 50 published cases (44%), where always saying “no selectivity” is right for 25. Of the 25 selective cases it got 6 and had 3 backwards, and it called 9 of the other 25 selective. Where all the functionals agreed it was right for 19 of 38. On 24 further cases it got 11, as does that same guess. This tests the slabs, the energies and that rule together, and says nothing of any one energy's accuracy. The simpler comparisons of rates that are given here weren't tested themselves, and neither they nor the methods' agreement should be read as a forecast of whether or where a film grows. Each surface is one small, ideal patch, which is taken to stay as it is. A rate is that of the most reactive site that was found, however scarce, so a face with few such sites can seem as reactive as one with many. Steps, grain boundaries, dirt, later reactions, the precursor's decomposition in the gas and the growth of nuclei are left out, so a ratio of first steps' rates isn't a film's selectivity. This method's transition states missed our check against measurements: r²SCAN+rVV10 put 18 of 19, mostly of small molecules on silicon and metals, lower against the gas than experiments do, and was off by 0.38 eV on average (76% of their mean size, or 3.7 decades in a rate at 250 °C), and rev-vdW-DF2 by 0.30 eV (59%). A second check judged r²SCAN+rVV10's mean errors by pass marks that we fixed beforehand. Its measurements are mostly of small molecules, and its desorptions mostly of weakly bound ones, near 200 K. The 55 free-energy barriers to desorption from metals were 22% off, mostly too high, which passes, but is no better than guessing one value for all (rev-vdW-DF2 was 30% off, mostly too low, and misses). Without Au and Ag r²SCAN+rVV10's error is 32%, which would miss. The 31 on bare oxides and graphite were 18% off, which passes (rev-vdW-DF2 was 29% off, and misses). The 20 prefactors of desorption were 1.5 decades off, mostly too high, which only just passes, but is no better than guessing one value for all. The 16 free-energy barriers to a first reaction on metals were 26% off, mostly too low, which misses (rev-vdW-DF2 was 26% off, mostly too low, and misses). The 14 free-energy barriers to a layer's decomposition on metals were 51% off, mostly too high, which misses, and is no better than guessing one value for all (rev-vdW-DF2 was 50% off, and misses). The worst was four times too high, in a perfect layer that left its fragments no free site, and 3 more layers gave no value. The 10 chances that a precursor reacts at a collision were 4.2 decades off, too high in 8, which misses, and is no better than guessing one value for all (rev-vdW-DF2 was 4.0 decades off, too high in 8, and misses). About half of those references are our estimates from the dose that saturates a face, whereas the calculation is for its best site. The 12 chances that H₂ or CH₄ reacts at a collision with a metal were 1.6 decades off, too high in 12, which passes (rev-vdW-DF2 was 1.0 decades off, too high in 10, and passes). The 43 full layers' densities were 27% off, which misses. On metals the outcome was right for 42 of 43 molecules that react on heating, and 18 of 27 that leave whole, which misses. Another 5 of its slowest cases hadn't ended. No rate was checked for a precursor of Mo, Ru or Hf, on a native oxide, or for any precursor on a layer. The SiOCH slab may not be in its lowest form. ", "definitions": "Energies are electronic ones, in eV, with no zero-point term. A binding energy, a top and a reaction energy count from the surface and the molecule apart, and are negative where they lie lower. A reaction's top is its highest saddle, or what stands in for one, and its products may lie higher still. Its barrier is that top above the whole molecule's bound state, as it's given. No barrier was searched between that state and the gas or a path's start, so the desorption barrier is taken as the binding's size. A reaction's values are those of the site where its path was followed, and its product may lie lower at another. A table of the fastest reaction's rates takes each method's own fastest at each temperature. But on a layer each reaction's way in from the gas was followed too, and gives the top where it's the harder step. A layer's loss counts from the intact layer, with any co-reactant apart. It's that of one of the better-held molecules, so a weaker one may go sooner, and the last ones later. A method that has no value for it is given r²SCAN+rVV10's in the fates. Those and the uptakes are a freshly dosed layer's, before any co-reactant. A star marks what is bound to the surface, and ·H a molecule or ligand that has taken up a hydrogen.", "rates": {"about": "Rates are by transition-state theory, from each named method's energies on r²SCAN+rVV10's structures, with a value for each temperature. The spread is the range of the methods' logarithms. rev-vdW-DF2 and optB88-vdW are close kin, so their agreement shows little. Gases are ideal, with their translation, rigid rotation, symmetry number and spin. Calculated vibrations are r²SCAN+rVV10's harmonic ones, of the whole molecule and of the surface's light atoms that it engages. A small imaginary one counts as real, and any under 50 cm⁻¹ is raised to that. Estimated vibrations come from a rule of ours, which turns a gas's rigid motions into soft vibrations and is fitted to calculated ones, so their prefactors are only typical ones. On 919 calculated states, most of them outside that fit, it misses the free energy's thermal part by 12% on average (about 13-fold in a rate at 280 °C), and by far more with bulky ligands, so it's shifted to match a like calculated state where there is one. For a bulky precursor that is bonded or reacting on an insulator's layer, that shift instead comes from fits of ours to how tightly its structure is held, made on about 4,000 calculated states. With each face left out in turn, they miss those states' thermal part by 5% on average (about threefold in a rate at 250 °C). They're less sure in the most crowded states, and at a top that is no saddle. On a conductor's layer the same fits are used, and are less sure, since they were made on insulators. They're corrected there by half of their mean miss on the clean face, for that precursor or else for others. Every site is taken to cover 0.2 nm², to match the calculated one, to ignore its neighbours and to trap each molecule that strikes it while it's empty. Desorption follows from that by detailed balance. “At once” marks a constant over kT/h, about 10¹³ s⁻¹, where this theory fails and no spread is given. A reaction's rate is how fast an unreacted site is converted for good, if that were its only reaction. A product can fall back until its by-product leaves, or until a further step uses it up, which is assumed to take a second. Only the time that a site spends unreacted is counted, so a rate can exceed that step's. An H atom that splits off an arriving molecule on a metal is assumed not to return. The rate includes the wait for a molecule, so it can't exceed the collisions, and methods that all reach that limit may still differ on the barrier. Tunnelling, other conformers and a weakly bound molecule's free gliding are left out, so the spread isn't the whole error. These are single steps on an ideal face, and not rates of growth.", "celsius": [150, 250, 350], "pressures_Pa": {"precursor": 10, "inhibitor": 100}}, "surfaces": {"Ru(0001)": {"is": "bare Ru(0001)", "work_function_eV": {"r²SCAN+rVV10": 5.15}}, "SiOCH": {"is": "methylated amorphous SiO₂ (a model of SiOCH), with 2.8 Si–CH₃ and 1.4 OH per nm²", "note": "This is one patch of 1.5 nm² of one glass, whose sites differ from each other and from other patches'. It has strained small rings, and hollows about 5 Å deep. Its methyls are all on top, where a real low-k film also has them inside, and often pores.", "slab's_band_edges_from_the_vacuum_eV": {"r²SCAN+rVV10": {"highest_filled": -7.73, "lowest_empty": -1.43}, "HSE06-D3(BJ)": {"highest_filled": -8.57, "lowest_empty": -1.24}}}}, "precursor_on_the_clean_surfaces": {"Ru(0001)": {"cell": "1.01 nm², 64 atoms before the gas, 3×3 k-points and 510 eV", "doubts": ["Some of these results are doubtful; see the notes after them."], "whole_molecule": {"held_by": "3 bonds between its Ru and the face's Ru and 5 bonds between its C and the face's Ru", "shortest_distances_Å": {"its Ru to the face's Ru": 2.56, "its C to the face's Ru": 2.14}, "its_most_stretched_bond": "Ru–C, by 114%", "bader_charge_of_the_bound_molecule_e": -0.38, "binding_energy_eV": {"r²SCAN+rVV10": -3.15, "rev-vdW-DF2": -2.7, "optB88-vdW": -2.62, "spread": "0.53 eV (17%)"}, "vibrations": "calculated", "desorption": {"log10_prefactor_per_second_at_250_C": 18.1, "log10_rate_constant_per_second": {"r²SCAN+rVV10": [-20.3, -13.0, -8.0], "rev-vdW-DF2": [-15.0, -8.6, -4.3], "optB88-vdW": [-14.0, -7.9, -3.7], "spread": [6.3, 5.1, 4.3]}}}, "fastest_reaction_by_r²SCAN+rVV10_at_250_C": {"equation": "Ru(EtCp)₂ → C₁₄H₁₇Ru* + H*, by C–H scission", "doubts": ["Its top is the highest structure on the lowest way through all that DFT's search calculated, and may be no true saddle.", "Some of these results are doubtful; see the notes after them."], "sort": "scission of one of its C–H bonds", "lengths_at_its_top_Å": {"C–H, parting": 1.44}, "bader_charge_of_the_gas's_atoms_at_its_end_e": -0.59, "reaction_energy_eV": {"r²SCAN+rVV10": -3.94, "rev-vdW-DF2": -3.44, "optB88-vdW": -3.31, "spread": "0.63 eV (16%)"}, "vibrations": "calculated", "log10_prefactor_per_second_at_250_C": 13.0, "notes_on_the_results": {"doubts": ["An approximate top stands in for its transition state, so its rate is rough.", "On its path the molecule comes near its periodic image, so the values include that contact."]}}, "other_reactions": [{"equation": "Ru(EtCp)₂ → Ru(EtCp)* + EtCp*", "no_result": "DFT followed it, but its top, its product or its rate was unsound, so its values are left out. As calculated it wasn't clearly faster than those that are given, though it might be."}], "notes_on_the_results": {"doubts": ["The bound molecule comes within 2.3 Å of its periodic image, so its energy includes that contact.", "The bound molecule has a bond far longer than in the gas (Ru–C, by 114%), so it's only loosely called whole. Its binding, and the barriers that count from it, are those of a molecule that has already opened or partly come apart."]}}, "SiOCH": {"cell": "1.45 nm², 109 atoms before the gas, 1×1 k-points and 540 eV", "whole_molecule": {"held_by": "no bond or hydrogen bond, going by distances", "shortest_distances_Å": {"its C to the face's H": 2.1}, "bader_charge_of_the_bound_molecule_e": 0.03, "binding_energy_eV": {"r²SCAN+rVV10": -0.84, "rev-vdW-DF2": -0.77, "optB88-vdW": -1.1, "HSE06-D3(BJ)": -0.97, "ωB97M-V": -0.9, "spread": "0.33 eV (39%)"}, "vibrations": "calculated", "desorption": {"log10_prefactor_per_second_at_250_C": 17.3, "log10_rate_constant_per_second": {"r²SCAN+rVV10": [8.6, 10.3, 11.4], "rev-vdW-DF2": [9.3, 10.9, 11.9], "optB88-vdW": [5.5, 7.8, 9.3], "HSE06-D3(BJ)": [7.0, 9.0, 10.3], "ωB97M-V": [7.8, 9.6, 10.8], "spread": [3.8, 3.1, 2.6]}}}, "fastest_reaction_by_r²SCAN+rVV10_at_250_C": {"equation": "O–H* + Ru(EtCp)₂ → O–Ru(EtCp)* + EtCpH", "doubts": ["Some of these results are doubtful; see the notes after them."], "sort": "exchange of its EtCp with the face's O–H", "lengths_at_its_top_Å": {"O–H, parting": 1.24, "H–C, forming": 1.35, "Ru–O, forming": 2.17}, "reaction_energy_with_the_by_product_in_the_gas_eV": {"r²SCAN+rVV10": 1.98, "rev-vdW-DF2": 1.89, "optB88-vdW": 1.57, "HSE06-D3(BJ)": 1.96, "ωB97M-V": 2.02, "spread": "0.45 eV (23%)"}, "desorption_barrier_of_the_by_product_eV": {"r²SCAN+rVV10": 1.73, "rev-vdW-DF2": 1.62, "optB88-vdW": 1.71, "HSE06-D3(BJ)": 1.57, "ωB97M-V": 1.57, "spread": "0.16 eV (9%)"}, "vibrations": "calculated", "log10_prefactor_per_second_at_250_C": 12.2, "notes_on_the_results": {"doubts": ["A stretch of its way has no located saddle, and a higher one may lie there."]}}}}, "inhibitor_on_the_clean_surfaces": {"Ru(0001)": {"cell": "1.01 nm², 64 atoms before the gas, 3×3 k-points and 510 eV", "whole_molecule": {"held_by": "2 bonds between its Cl and the face's Ru", "shortest_distances_Å": {"its Cl to the face's Ru": 2.6}, "bader_charge_of_the_bound_molecule_e": -0.05, "binding_energy_eV": {"r²SCAN+rVV10": -1.11, "rev-vdW-DF2": -0.83, "optB88-vdW": -0.91, "spread": "0.28 eV (25%)"}, "vibrations": "calculated", "desorption": {"log10_prefactor_per_second_at_250_C": 17.7, "log10_rate_constant_per_second": {"r²SCAN+rVV10": [5.3, 7.7, 9.3], "rev-vdW-DF2": [8.6, 10.4, 11.5], "optB88-vdW": [7.6, 9.5, 10.8], "spread": [3.3, 2.7, 2.2]}}}, "fastest_reaction_by_r²SCAN+rVV10_at_250_C": {"equation": "Si(nPr)Cl₃ → SiC₃H₇Cl* + Cl* + Cl*, in which further bonds part too", "doubts": ["Some of these results are doubtful; see the notes after them."], "sort": "scission of its Si–Cl bond", "lengths_at_its_top_Å": {"Si–Cl, parting": 2.14}, "bader_charge_of_the_gas's_atoms_at_its_end_e": -0.69, "reaction_energy_eV": {"r²SCAN+rVV10": -4.07, "rev-vdW-DF2": -3.61, "optB88-vdW": -3.47, "spread": "0.60 eV (15%)"}, "vibrations": "calculated", "log10_prefactor_per_second_at_250_C": 12.4, "notes_on_the_results": {"doubts": ["Bonds other than its own changed too, and the energies include that.", "Its reaction energy is that of a lower form of the product, to which no way was calculated."]}}, "other_reactions": [{"equation": "Si(nPr)Cl₃ → SiC₃H₇* + Cl* + Cl* + Cl*", "doubts": ["Some of these results are doubtful; see the notes after them."], "r²SCAN+rVV10": {"reaction_energy_eV": -4.7}, "notes_on_the_results": {"doubts": ["Its reaction energy is that of a lower form of the product, to which no way was calculated."]}}]}, "SiOCH": {"cell": "1.45 nm², 109 atoms before the gas, 1×1 k-points and 540 eV", "whole_molecule": {"held_by": "1 hydrogen bond between its Cl and the face's H", "shortest_distances_Å": {"its Cl to the face's H": 2.34}, "bader_charge_of_the_bound_molecule_e": 0.02, "binding_energy_eV": {"r²SCAN+rVV10": -0.64, "rev-vdW-DF2": -0.63, "optB88-vdW": -0.89, "HSE06-D3(BJ)": -0.81, "ωB97M-V": -0.71, "spread": "0.26 eV (41%)"}, "vibrations": "calculated", "desorption": {"log10_prefactor_per_second_at_250_C": 17.4, "log10_rate_constant_per_second": {"r²SCAN+rVV10": [11.1, 12.3, 13.1], "rev-vdW-DF2": [11.2, 12.4, "at once"], "optB88-vdW": [8.1, 9.9, 11.0], "HSE06-D3(BJ)": [9.1, 10.7, 11.7], "ωB97M-V": [10.3, 11.6, 12.5], "spread": [3.1, 2.5, null]}}}, "fastest_reaction_by_r²SCAN+rVV10_at_250_C": {"equation": "O–H* + Si(nPr)Cl₃ → O–Si(nPr)Cl₂* + HCl", "sort": "exchange of its Cl with the face's O–H", "lengths_at_its_top_Å": {"O–H, parting": 0.98, "Si–Cl, parting": 2.23, "H–Cl, forming": 2.16, "Si–O, forming": 1.92}, "reaction_energy_with_the_by_product_in_the_gas_eV": {"r²SCAN+rVV10": -0.58, "rev-vdW-DF2": -0.53, "optB88-vdW": -0.72, "HSE06-D3(BJ)": -0.67, "ωB97M-V": -0.66, "spread": "0.19 eV (33%)"}, "desorption_barrier_of_the_by_product_eV": {"r²SCAN+rVV10": 0.3, "rev-vdW-DF2": 0.28, "optB88-vdW": 0.37, "HSE06-D3(BJ)": 0.32, "ωB97M-V": 0.31, "spread": "0.09 eV (30%)"}, "vibrations": "calculated", "log10_prefactor_per_second_at_250_C": 11.0}}}, "inhibitor_layers": {"Ru(0001)": {"form": "a layer of SiC₃H₇Cl and Cl from Si(nPr)Cl₃, held by Si–Ru and Cl–Ru bonds (Si(nPr)Cl₃ → SiC₃H₇Cl* + 2 Cl*)", "doubts": ["Some of these results are doubtful; see the notes after them."], "molecules_in_the_cell": 2, "molecules_per_nm2": 1.3, "height_Å": 5.3, "bonds_to_the_face_of_its_largest_fragment": {"Si–Ru": {"for_each_molecule": 2.0, "mean_Å": 2.35}, "Cl–Ru": {"for_each_molecule": 1.0, "mean_Å": 2.51}}, "share_of_the_face_hidden_from_above": 0.64, "widest_opening_from_above_Å": 4.7, "widest_opening_with_one_missing_Å": 6.9, "energy_of_adding_the_first_eV": {"r²SCAN+rVV10": -4.3, "rev-vdW-DF2": -3.79, "optB88-vdW": -3.65, "spread": "0.65 eV (15%)"}, "loss_by_heat": {"equation": "C₃H₇ClSi* → C₃H₇* + ClSi*", "doubts": ["Some of these results are doubtful; see the notes after them."], "reaction_energy_eV": {"r²SCAN+rVV10": 0.27, "rev-vdW-DF2": 0.27, "optB88-vdW": 0.35, "spread": "0.08 eV (30%)"}, "vibrations": "estimated", "log10_rate_of_crossing_its_top_per_molecule_per_second": {"r²SCAN+rVV10": [3.9, 5.7, 7.0], "rev-vdW-DF2": [4.4, 6.1, 7.3], "optB88-vdW": [3.8, 5.7, 6.9], "spread": [0.6, 0.4, 0.4]}, "notes_on_the_results": {"doubts": ["By r²SCAN+rVV10 at 250 °C its product mostly falls back, so its rate of crossing is an upper limit on its decomposing by this path.", "A stretch of its way has no located saddle, and a higher one may lie there.", "Its top has no imaginary vibration among the atoms that were moved, so it's very flat, or needs more of the face to move.", "In C₃H₇ClSi* → C₃H₇* + ClSi* nothing was followed to the gas. Its products lie where the path ended, which may be far above their lowest places. So the molecule may decompose nearly as fast as it crosses that top."]}}, "notes_on_the_results": {"doubts": ["A lone molecule's first product reacted further as DFT relaxed it, and the layer is of what it became. In a crowded layer that might not happen."]}}, "SiOCH": {"form": "a layer of SiC₃H₇Cl₂ from Si(nPr)Cl₃, held by Si–O bonds, in place of some of the face's H (Si(nPr)Cl₃ + H* → SiC₃H₇Cl₂* + HCl)", "doubts": ["Some of these results are doubtful; see the notes after them."], "molecules_in_the_cell": 1, "molecules_per_nm2": 0.7, "height_Å": 2.6, "bonds_to_the_face": {"Si–O": {"for_each_molecule": 1.0, "mean_Å": 1.61}}, "share_of_the_face_hidden_from_above": 0.27, "widest_opening_from_above_Å": 8.5, "face's_protons_left_in_the_cell": {"O–H": 1}, "energy_of_adding_the_first_eV": {"r²SCAN+rVV10": -0.67, "rev-vdW-DF2": -0.62, "optB88-vdW": -0.88, "HSE06-D3(BJ)": -0.8, "ωB97M-V": -0.78, "spread": "0.26 eV (39%)"}, "notes_on_the_results": {"doubts": ["By r²SCAN+rVV10 this form wouldn't be taken up in 100 s at 100 Pa and then stay for a second, between 100 and 300 °C, so the layer may not form.", "The layer that we call full hides 27% of the face, not counting the face's own groups, and has an opening 8.5 Å wide. Molecules in another form might fill that."]}}}, "precursor_on_a_full_layer": {"Ru(0001)": {"note": "These take the layer as given, though r²SCAN+rVV10 doesn't show it to stay at 150 or 250 or 350 °C.", "cell": "1.57 nm², with 128 atoms in the slab and its layer, 2×2 k-points and a cutoff of 510 eV", "not_searched": ["No further reaction was searched, since in the learned potential the precursor reacts freely with the face itself."], "whole_molecule": {"held_by": "bonding of its C to the face's Ru", "shortest_distances_Å": {"its C to the face's Ru": 2.35}, "height_of_its_Ru_above_the_undisturbed_layer's_highest_heavy_atom_Å": -1.5, "bader_charge_of_the_bound_molecule_e": 0.05, "binding_energy_eV": {"r²SCAN+rVV10": -1.73, "rev-vdW-DF2": -1.33, "optB88-vdW": -1.48, "spread": "0.40 eV (23%)"}, "vibrations": "estimated", "desorption": {"log10_prefactor_per_second_at_250_C": 18.1, "log10_rate_constant_per_second": {"r²SCAN+rVV10": [-2.2, 1.7, 4.3], "rev-vdW-DF2": [2.5, 5.5, 7.5], "optB88-vdW": [0.8, 4.1, 6.3], "spread": [4.7, 3.8, 3.2]}}}, "other_reactions": [{"equation": "Ru(EtCp)₂ → its products* (C–H parted)", "doubts": ["Some of these results are doubtful; see the notes after them."], "r²SCAN+rVV10": {"reaction_energy_eV": -1.07}, "notes_on_the_results": {"doubts": ["No barrier was found.", "At 250 °C its product mostly falls back.", "That nothing hinders its way from the gas is the learned potential's finding alone.", "The search moved inhibitors by up to 1.6 Å across the face, and the energies include that. No barrier to those moves was calculated, so the layer may block more than this shows."]}}]}, "SiOCH": "It wasn't calculated, since this layer isn't shown to stay at any of these temperatures, by any of the methods."}, "precursor_on_a_layer_with_one_molecule_missing": {"Ru(0001)": {"note": "These take the layer as given, though r²SCAN+rVV10 doesn't show it to stay at 150 or 250 or 350 °C.", "cell": "1.57 nm², with 114 atoms in the slab and its layer, 2×2 k-points and a cutoff of 510 eV", "not_searched": ["No further reaction was searched, since in the learned potential the precursor reacts freely with the face itself."], "whole_molecule": {"held_by": "bonding of its Ru to the face's Ru and bonding of its C to the face's Ru", "shortest_distances_Å": {"its C to the face's Ru": 2.14, "its Ru to the face's Ru": 2.45}, "height_of_its_Ru_above_the_undisturbed_layer's_highest_heavy_atom_Å": -1.3, "bader_charge_of_the_bound_molecule_e": -0.33, "binding_energy_eV": {"r²SCAN+rVV10": -2.85, "rev-vdW-DF2": -2.38, "optB88-vdW": -2.39, "spread": "0.47 eV (16%)"}, "vibrations": "estimated", "desorption": {"log10_prefactor_per_second_at_250_C": 19.1, "log10_rate_constant_per_second": {"r²SCAN+rVV10": [-14.5, -8.1, -3.7], "rev-vdW-DF2": [-8.9, -3.6, 0.0], "optB88-vdW": [-9.1, -3.7, -0.1], "spread": [5.6, 4.5, 3.7]}}}, "fastest_reaction_by_r²SCAN+rVV10_at_250_C": {"equation": "Ru(EtCp)₂ → C₁₄H₁₇Ru* + H*, by C–H scission", "sort": "scission of one of its C–H bonds", "lengths_at_its_top_Å": {"C–H, parting": 1.55}, "reaction_energy_eV": {"r²SCAN+rVV10": -3.21, "rev-vdW-DF2": -2.7, "optB88-vdW": -2.63, "spread": "0.58 eV (18%)"}, "vibrations": "estimated", "log10_prefactor_per_second_at_250_C": 12.8}}, "SiOCH": "It wasn't calculated, since this layer isn't shown to stay at any of these temperatures, by any of the methods."}, "comparison": {"about": "These are calculated steps on ideal slabs, and no forecast of whether or where a film grows, even where the methods agree. A rule that we built on such steps called 22 of 50 published cases of selective deposition rightly (44%), where always saying “no selectivity” gets 25. What follows comes from the same states as the rates above. The precursor's uptake is how often an empty site gains it for at least a second. Where the bound molecule stays that long, every collision is assumed to count, less any that a calculated saddle before that state turns back. Otherwise it's the collisions times the chance of its likeliest reaction that leaves its central atom there. It has a range where a product can fall back or carry that atom off, or where the whole molecule, if it ignored its neighbours, would fill most sites but leaves within a second, as the further step that uses that state up takes a second or no time. Where r²SCAN+rVV10 has a by-product leave within that second, its calculated exit is the further step, and gives no range. By our own criterion the inhibitor stays where a lone molecule takes the layer's form within 100 s at 100 Pa, and then can't return to the gas within a second. A form that loses an H to a metal, or an acidic one to a bare metallic nitride's N or a metal's adsorbed O (whose hop to the metal is assumed), stays instead unless it's over 0.2 eV uphill in free energy, with that H adsorbed or gone as H₂ at 0.1 Pa, and always where we lack the H's energy. The layer is then taken to be complete, unless heat removes one of its molecules, or takes one over the top of a scission on a metal (other than a β hydrogen's), within a second, which may only thin it, and the precursor then has no rate. Nor has it where a form that wouldn't last crosses such a top, or loses one of two fragments other than H, sooner than it returns to the gas. Otherwise, where no form stays the surface is taken to be clean, though a few molecules may still break there, and where only another form does, whose layer wasn't calculated, the precursor has no rate. A layer is full by our own cut-off on what a further molecule gains, and a missing molecule's site is as it was before the inhibitor came. Further bonds, cross-links and reactions of a molecule's leftover ligands are left out, and only a few sorts of loss were searched. A form that has given off a by-product is assumed not to return, though on a hydroxylated oxide it might, by taking a neighbouring OH's proton.", "the_inhibitor's_fate": {"Ru(0001)": {"r²SCAN+rVV10": ["thins or decomposes", "thins or decomposes", "thins or decomposes"], "rev-vdW-DF2": ["thins or decomposes", "thins or decomposes", "thins or decomposes"], "optB88-vdW": ["thins or decomposes", "thins or decomposes", "thins or decomposes"]}, "SiOCH": {"r²SCAN+rVV10": ["reacts too slowly to stay", "reacts too slowly to stay", "reacts too slowly to stay"], "rev-vdW-DF2": ["reacts too slowly to stay", "reacts too slowly to stay", "reacts too slowly to stay"], "optB88-vdW": ["reacts too slowly to stay", "reacts too slowly to stay", "reacts too slowly to stay"], "HSE06-D3(BJ)": ["reacts too slowly to stay", "reacts too slowly to stay", "reacts too slowly to stay"], "ωB97M-V": ["reacts too slowly to stay", "reacts too slowly to stay", "reacts too slowly to stay"]}}, "log10_of_the_precursor's_uptake_on_Ru(0001)_over_that_on_SiOCH": {"without the inhibitor": {"r²SCAN+rVV10": ["18.8 to 22.8", 18.6, 15.6], "rev-vdW-DF2": ["19.1 to 22.0", 17.8, 15.0], "optB88-vdW": ["14.4 to 18.1", 14.7, 12.4], "spread": [4.7, 3.9, 3.2]}}, "at_250_C": {"the inhibitor": "By r²SCAN+rVV10, on Ru(0001) the inhibitor thins or decomposes, and on SiOCH it reacts too slowly to stay. On Ru(0001) heat breaks up a better-held molecule of the layer in very roughly 10^-6 s (C₃H₇ClSi* → C₃H₇* + ClSi*, +0.3 eV), though its fragments may rejoin. What that leaves can differ from the calculated gap. On Ru(0001) the layer is of what a lone molecule went on to become (Si(nPr)Cl₃ → SiC₃H₇Cl* + 2 Cl*) after scission of its Si–Cl bond, which might not happen in a crowd.", "without the inhibitor": "By r²SCAN+rVV10, on Ru(0001) the precursor binds by 3.2 eV and stays, and is assumed to be taken up at every collision, which is an upper limit, as any barrier on its way in is left out. On Ru(0001) its bound state already has a bond far longer than in the gas, and so is partly reacted. On SiOCH the precursor is taken up by reacting (O–H* + Ru(EtCp)₂ → O–Ru(EtCp)* + EtCpH), at under 10^-10 s⁻¹. On SiOCH part of that reaction's way has no calculated top, so the rate may be too high. Its calculated uptake is at least tenfold faster on Ru(0001) by all 3 methods."}}, "run_times": {"about": "Measured hours of all the calculations that this pair draws on, most of which other records share. A card is a GPU.", "programs": ["dft", "dft", "PET-MAD-S 1.6.0", "simple-dftd3 1.7"], "r²SCAN+rVV10": {"core_hours": 1448.21, "card_hours": 0.3}, "rev-vdW-DF2": {"core_hours": 174.46}, "optB88-vdW": {"core_hours": 158.79}, "HSE06-D3(BJ)": {"core_hours": 0.41, "card_hours": 0.07}, "ωB97M-V": {"core_hours": 1.29, "card_hours": 0.15}, "searches, and other runs": {"core_hours": 343.96, "card_hours": 0.18}}}